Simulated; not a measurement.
{"material": "amorphous HfAl₂O₅", "defect": "Ti in place of Al", "method": "These results are calculated by density functional theory, in the hybrid HSE06 unless a key names another functional. The film is modelled by 6 periodic cells, with no surface, which were chosen from 8 for a low energy and a wide gap. First the learned potential PET-MAD-S 1.6 quenched them from the melt at about 70 K/ps, with springs to keep hot anions from pairing. r²SCAN then aged each by keeping whichever of over 100 local disturbances lowered it, and r²SCAN+rVV10 relaxed it to zero stress. Plain r²SCAN then relaxed its atoms once more. Each site is a random Al atom of a cell. The film only relaxes about the defect, and isn't melted or annealed with it, so an impurity that was there during growth may be bonded otherwise. Our plane-wave PAW DFT code relaxed each charge at fixed volume and spin, first in r²SCAN (500 eV) from distorted starts and from the neighbouring charges' structures, and then in HSE06 (450 eV) from the best of those, at the k-point (¼, ¼, ¼), with Γ too for the band edges. Spin–orbit coupling and zero-point motion are left out. Charged cells have Kumagai and Oba's correction, and vertical levels that of Gake et al., both in our own code, with the film's dielectric constants from perturbation theory in r²SCAN, at Γ in one to three of its cells.", "known_error": "In our tests, mostly on vacancies, H and main-group guests in oxides and nitrides, a site's thermodynamic level in HSE06 moved by 0.05 eV in VASP at the same structures (root mean square), by 0.2 in a cell four times as large, and by 0.2 with 60% more starts, which moved a mean of six sites by 0.1. Most hardly moved, and a few by 1 eV or more. Those starts moved HSE06's vertical levels by 0.4 eV, and formation energies in both HSE06 and r²SCAN by 0.2, apart from two sites in Si₃N₄. Where we compared them, HSE06's gaps of such cells lay from about 1.5 eV under measured ones (SiO₂ and AlN) to about 1 over (Nb₂O₅), so whether a level near an edge is in a real film's gap isn't settled.", "check_against_measurements": "In HSE06, eleven vertical levels in amorphous oxides were 0.9 eV from measured absorption, photoemission and detrapping energies (root mean square), which misses our bar of 0.6, though an absorption also has the attraction that these leave out. The error in a change was 1.2 eV, against 2.1 for predicting none. HSE06's thermodynamic levels in two silicate glasses failed against redox potentials in melts: under 80% of pairs were in order, and changes were worse than predicting none. A melt compensates each charge and these cells don't, and the errors follow the defect's charge, by about 1 eV for each unit.", "definitions": "A level is the Fermi level at which two relaxed charges are equal in energy, whatever barrier lies between them. A vertical level keeps the atoms of its first charge, and has no attraction between electron and hole. Each method's edges are its own highest filled and lowest empty levels of the same cell with nothing added. They can be tail states, and they and the film's own traps can lie on the miscoordinated atoms that a fast quench leaves. U is the level at which a charge gains an electron less that at which it loses one. It is given only at sites where every carrier is on or beside the defect, and the spin on the Ti changes in both steps with no bond between anions made or broken, so its mean needn't be the difference of the mean levels. A carrier counts as spread if under about half of it lies in a sphere of 15 atoms' volume. So small a cell can't hold a shallow, hydrogen-like state. A state with no unpaired electron is spin-restricted. Each method has its own state of each charge, which is the lowest that it found, except that one with a spread carrier has to be 0.7 eV lower to count, and one with a carrier trapped elsewhere 0.5 eV. Charges that weren't tried can be lower, as the film itself can trap further carriers. A bond is any contact within 0.45 Å of the covalent radii's sum that no third atom bridges at over 80°. Formation energies have the Fermi level at the method's own valence edge, and exchange atoms with ω-Ti and fcc Al. They leave out what the glass itself gained, where undoing the defect shows a gain. If the Ti held all the change, its formal valence would be the charge plus 3.", "charges_tried": ["+1", "0", "−1"], "sites": 6, "levels": [{"charges": "+1/0", "above_valence_edge_in_hse06_ev": {"mean": 3.58, "standard_deviation": 0.17, "sites": 6}, "below_conduction_edge_in_hse06_ev": {"mean": 2.16, "standard_deviation": 0.2, "sites": 6}, "above_valence_edge_by_site_in_hse06_ev": [3.68, 3.49, 3.6, 3.26, 3.75, 3.66], "above_valence_edge_in_r2scan_ev": {"mean": 3.01, "standard_deviation": 0.15, "sites": 6}}, {"charges": "0/−1", "above_valence_edge_in_hse06_ev": {"mean": 5.17, "standard_deviation": 0.38, "sites": 6}, "below_conduction_edge_in_hse06_ev": {"mean": 0.56, "standard_deviation": 0.41, "sites": 6}, "above_valence_edge_by_site_in_hse06_ev": [5.72, 4.74, 4.78, 5.44, 5.28, 5.06], "above_valence_edge_in_r2scan_ev": {"mean": 4.16, "standard_deviation": 0.3, "sites": 6}}], "vertical_levels": [{"from_charge": "+1", "to_charge": "0", "above_valence_edge_in_hse06_ev": {"mean": 5.09, "standard_deviation": 0.27, "sites": 6}, "below_conduction_edge_in_hse06_ev": {"mean": 0.64, "standard_deviation": 0.25, "sites": 6}, "above_valence_edge_by_site_in_hse06_ev": [5.01, 5.46, 4.9, 4.81, 5.4, 4.99]}, {"from_charge": "0", "to_charge": "+1", "above_valence_edge_in_hse06_ev": {"mean": 2.17, "standard_deviation": 0.22, "sites": 6}, "below_conduction_edge_in_hse06_ev": {"mean": 3.56, "standard_deviation": 0.25, "sites": 6}, "above_valence_edge_by_site_in_hse06_ev": [2.37, 1.97, 2.25, 1.83, 2.26, 2.34]}, {"from_charge": "0", "to_charge": "−1", "above_valence_edge_in_hse06_ev": {"mean": 6.08, "sites": 1}, "below_conduction_edge_in_hse06_ev": {"mean": -0.19, "sites": 1}, "above_valence_edge_by_site_in_hse06_ev": [null, 6.08, null, null, null, null], "notes_on_hse06": ["At 5 of the 6 sites there is no value, as a carrier lay away from the defect, the orbital nearest the gap wasn't the defect's, the changed state wasn't found on it, or a calculation failed. The mean leaves such sites out.", "At 1 of the 6 sites it lies within the conduction band."]}, {"from_charge": "−1", "to_charge": "0", "above_valence_edge_in_hse06_ev": {"mean": 3.81, "standard_deviation": 0.47, "sites": 6}, "below_conduction_edge_in_hse06_ev": {"mean": 1.92, "standard_deviation": 0.5, "sites": 6}, "above_valence_edge_by_site_in_hse06_ev": [4.49, 3.33, 3.26, 4.12, 3.8, 3.88]}], "u_by_charge_in_hse06_ev": {"0": {"mean": 1.6, "standard_deviation": 0.42, "sites": 6}}, "states_in_hse06": [{"charge": "+1", "sites_where_it_is_the_lowest_of_the_charges_tried_somewhere_in_the_gap": 6, "sites_by_unpaired_electrons": {"0": 6}, "bonds_of_the_added_Ti": {"O": {"mean_number": 4.8, "mean_length_angstrom": 1.89}}, "formation_energy_in_r2scan_ev": {"mean": -2.18, "standard_deviation": 0.28, "sites": 6}}, {"charge": "0", "sites_by_where_its_carriers_lie": {"on or beside the defect": 6}, "sites_where_it_is_the_lowest_of_the_charges_tried_somewhere_in_the_gap": 6, "sites_by_unpaired_electrons": {"1": 6}, "sites_by_element_with_most_spin": {"Ti": 6}, "spin_on_the_added_Ti_where_the_state_has_unpaired_electrons": {"mean": 0.88, "standard_deviation": 0.02, "sites": 6}, "bonds_of_the_added_Ti": {"O": {"mean_number": 4.8, "mean_length_angstrom": 1.98}}, "formation_energy_in_r2scan_ev": {"mean": 0.84, "standard_deviation": 0.29, "sites": 6}}, {"charge": "−1", "sites_by_where_its_carriers_lie": {"on or beside the defect": 6}, "sites_where_it_is_the_lowest_of_the_charges_tried_somewhere_in_the_gap": 6, "sites_by_unpaired_electrons": {"2": 5, "0": 1}, "sites_by_element_with_most_spin": {"Ti": 5}, "spin_on_the_added_Ti_where_the_state_has_unpaired_electrons": {"mean": 1.48, "standard_deviation": 0.17, "sites": 5}, "bonds_of_the_added_Ti": {"O": {"mean_number": 4.8, "mean_length_angstrom": 2.05}}, "formation_energy_in_r2scan_ev": {"mean": 5.0, "standard_deviation": 0.38, "sites": 6}}], "film": {"cells": 6, "atoms_in_a_cell": {"Al": 28, "Hf": 14, "O": 70}, "atoms_of_all_its_cells_by_number_of_bonds_in_r2scan": {"Al": {"4": 67, "5": 84, "6": 17}, "Hf": {"5": 4, "6": 35, "7": 39, "8": 6}, "O": {"2": 12, "3": 315, "4": 93}}, "density_in_r2scan_rvv10_g_per_cm3": 5.79, "static_dielectric_constant_in_r2scan": 13.41, "electronic_dielectric_constant_in_r2scan": 3.41, "gap_in_hse06_ev": 5.73, "gap_in_r2scan_ev": 4.59, "cells_found_to_trap_one_hole_stably_with_nothing_added_in_hse06": "6 of 6", "level_of_that_hole_above_valence_edge_in_hse06_ev": {"mean": 0.83, "standard_deviation": 0.22, "sites": 6}, "cells_found_to_trap_one_electron_stably_with_nothing_added_in_hse06": "6 of 6", "level_of_that_electron_above_valence_edge_in_hse06_ev": {"mean": 5.22, "standard_deviation": 0.3, "sites": 6}}, "run_times": ["a batch of r²SCAN relaxations in our DFT code, 67 runs (112 atoms): 14 to 1,090 s each on 16 vCPUs (AMD EPYC, Intel Xeon).", "a batch of r²SCAN single points in our DFT code, 6 runs (112 atoms): 10 to 14 s each on 16 vCPUs (AMD EPYC).", "a batch of HSE06 relaxations in our DFT code, 31 runs (112 atoms): 81 to 1,262 s each on 16 vCPUs (AMD EPYC).", "a batch of HSE06 single points in our DFT code, 12 runs (112 atoms): 27 to 923 s each on 16 vCPUs (AMD EPYC)."]}